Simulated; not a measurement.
{"formula": "CdGa4Sb4S", "space_group": "R3m", "property": "shifts of the vibrations at Γ with pressure", "method": {"name": "harmonic modes at Γ, from force constants by displacements in r²SCAN+rVV10, in cells with 2% less and more volume, with the shape and atoms relaxed", "program": "The DFT code, with our own scripts for the modes and their slopes", "known_error": "In our tests on 14 insulators without moments, half of 62 measured slopes, all under 10 cm⁻¹ per GPa, were met within 0.4, and nine in ten within 1.1."}, "notes": ["A Grüneisen parameter is −d ln ν/d ln V, and a slope is that times the frequency over the bulk modulus, both at zero pressure and 0 K.", "Under 50 cm⁻¹ neither a Grüneisen parameter nor a slope counts as a value, since a small error in the forces can change them much.", "In our tests, two codes' Grüneisen parameters differed by up to 0.15 for lines above 170 cm⁻¹, and mostly by up to 0.4 for those from 90 to 150, and none under 90 was compared. For a line near 90 cm⁻¹ that pressure softens fast, they were −5.9 and −4.4.", "Polar modes are taken at their transverse frequencies.", "The values leave out spin–orbit coupling.", "The remaining notes are on the crystal's structure and ground state.", "The ground state's two gaps alone don't show whether spin–orbit coupling has inverted the bands.", "With spin–orbit coupling a gap in r²SCAN+rVV10 is usually too narrow, unless the bands are inverted, so it needn't be nearer the real one than the gap without."], "caution": "The crystal's structure or ground state is in some doubt; see the notes after the results.", "structure": {"cell": {"a": 4.289, "c": 52.38}, "sites": [["Cd", "3a", 0, 0, 0], ["Ga", "3a", 0, 0, 0.1961], ["Ga", "3a", 0, 0, 0.3946], ["Ga", "3a", 0, 0, 0.5969], ["Ga", "3a", 0, 0, 0.7952], ["Sb", "3a", 0, 0, 0.1455], ["Sb", "3a", 0, 0, 0.5463], ["Sb", "3a", 0, 0, 0.7446], ["Sb", "3a", 0, 0, 0.9471], ["S", "3a", 0, 0, 0.3504]], "relaxed_in": "r²SCAN+rVV10", "starting_structure": "a calculated one, made by putting other elements into a structure from the Materials Project or the Crystallography Open Database and relaxing it with the learned potential PET-OMat"}, "values": {"highest_mode_slope_cm-1_per_GPa": 6.9, "highest_mode_gruneisen_parameter": 1.17, "least_gruneisen_parameter_of_modes_from_50_cm-1": 0.99, "modes": [{"frequency_cm-1": 30, "symmetry": "E", "allowed_in": "Raman and infrared", "gruneisen_parameter": null, "slope_cm-1_per_GPa": null, "kinetic_energy_and_motion": "Sb 51%, Ga 31%, Cd 15%"}, {"frequency_cm-1": 36, "symmetry": "E", "allowed_in": "Raman and infrared", "gruneisen_parameter": null, "slope_cm-1_per_GPa": null, "kinetic_energy_and_motion": "Sb 49%, Ga 29%, Cd 18%"}, {"frequency_cm-1": 43, "symmetry": "E", "allowed_in": "Raman and infrared", "gruneisen_parameter": null, "slope_cm-1_per_GPa": null, "kinetic_energy_and_motion": "Sb 51%, Ga 31%, Cd 16%"}, {"frequency_cm-1": 45, "symmetry": "E", "allowed_in": "Raman and infrared", "gruneisen_parameter": null, "slope_cm-1_per_GPa": null, "kinetic_energy_and_motion": "Sb 47%, Ga 27%, Cd 23%"}, {"frequency_cm-1": 79, "symmetry": "A1", "allowed_in": "Raman and infrared", "gruneisen_parameter": 1.0, "slope_cm-1_per_GPa": 1.4, "kinetic_energy_and_motion": "Sb 60%, Ga 24%, Cd 16%"}, {"frequency_cm-1": 88, "symmetry": "A1", "allowed_in": "Raman and infrared", "gruneisen_parameter": 1.3, "slope_cm-1_per_GPa": 1.9, "kinetic_energy_and_motion": "Sb 46%, Ga 31%, Cd 17%"}, {"frequency_cm-1": 139, "symmetry": "A1", "allowed_in": "Raman and infrared", "gruneisen_parameter": 1.0, "slope_cm-1_per_GPa": 2.5, "kinetic_energy_and_motion": "Sb 58%, Ga 20%, Cd 20%"}, {"frequency_cm-1": 162, "symmetry": "A1", "allowed_in": "Raman and infrared", "gruneisen_parameter": 1.2, "slope_cm-1_per_GPa": 3.4, "kinetic_energy_and_motion": "Sb 43%, Ga 40%"}, {"frequency_cm-1": 178, "symmetry": "A1", "allowed_in": "Raman and infrared", "gruneisen_parameter": 0.99, "slope_cm-1_per_GPa": 3.1, "kinetic_energy_and_motion": "Sb 45%, Cd 25%, Ga 24%"}, {"frequency_cm-1": 201, "symmetry": "E", "allowed_in": "Raman and infrared", "gruneisen_parameter": 2.11, "slope_cm-1_per_GPa": 7.5, "kinetic_energy_and_motion": "S 79%; stretches Cd–S"}, {"frequency_cm-1": 210, "symmetry": "A1", "allowed_in": "Raman and infrared", "gruneisen_parameter": 1.22, "slope_cm-1_per_GPa": 4.5, "kinetic_energy_and_motion": "Ga 74%, Sb 25%; stretches Ga–Sb"}, {"frequency_cm-1": 223, "symmetry": "E", "allowed_in": "Raman and infrared", "gruneisen_parameter": 1.37, "slope_cm-1_per_GPa": 5.4, "kinetic_energy_and_motion": "Ga 62%, Sb 37%; stretches Ga–Sb"}, {"frequency_cm-1": 224, "symmetry": "A1", "allowed_in": "Raman and infrared", "gruneisen_parameter": 1.14, "slope_cm-1_per_GPa": 4.5, "kinetic_energy_and_motion": "Ga 66%, Sb 33%; stretches Ga–Sb"}, {"frequency_cm-1": 224, "symmetry": "E", "allowed_in": "Raman and infrared", "gruneisen_parameter": 1.37, "slope_cm-1_per_GPa": 5.5, "kinetic_energy_and_motion": "Ga 62%, Sb 38%; stretches Ga–Sb"}, {"frequency_cm-1": 226, "symmetry": "A1", "allowed_in": "Raman and infrared", "gruneisen_parameter": 1.15, "slope_cm-1_per_GPa": 4.6, "kinetic_energy_and_motion": "Ga 64%, Sb 35%; stretches Ga–Sb"}, {"frequency_cm-1": 227, "symmetry": "E", "allowed_in": "Raman and infrared", "gruneisen_parameter": 1.27, "slope_cm-1_per_GPa": 5.1, "kinetic_energy_and_motion": "Ga 62%, Sb 36%; stretches Ga–Sb"}, {"frequency_cm-1": 232, "symmetry": "E", "allowed_in": "Raman and infrared", "gruneisen_parameter": 1.21, "slope_cm-1_per_GPa": 5.0, "kinetic_energy_and_motion": "Ga 62%, Sb 34%; stretches Ga–Sb"}, {"frequency_cm-1": 333, "symmetry": "A1", "allowed_in": "Raman and infrared", "gruneisen_parameter": 1.17, "slope_cm-1_per_GPa": 6.9, "kinetic_energy_and_motion": "S 73%, Ga 26%; stretches Ga–S"}], "bulk_modulus_GPa": 57, "percent_change_of_axes_for_1_percent_of_volume": {"a": 0.34, "c": 0.32}}, "ground_state": {"method": "r²SCAN+rVV10", "program": "dft", "energy_above_hull_meV_per_atom": 8, "magnetic_order": "none"}, "notes_on_the_results": {"notes": ["A separate calculation of its harmonic spectrum, by frozen waves, found no imaginary mode at its own wavevectors.", "The remaining notes are on the crystal's structure and ground state.", "In r²SCAN+rVV10, a gap as narrow as this crystal's is often half the real one, or less."]}, "run_times": {"this_property": ["r²SCAN+rVV10 relaxation in a fixed cell, 3 runs (10 atoms, 169 k-points): from 41 s (4 steps) to 2.5 min (3 steps) on 4 vCPUs, summing to 4.3 min.", "r²SCAN+rVV10 relaxation in a fixed cell, 2 runs (10 atoms, 169 k-points, 3 steps): 14 s each on 16 vCPUs (AMD EPYC).", "r²SCAN+rVV10 finite-difference Γ-point phonons with their ground state, 4 runs (10 atoms): from 1.7 min (169 k-points) to 5.6 min (675 k-points) on 16 vCPUs (AMD EPYC), summing to 18 min.", "Together these used 5.2 vCPU-hours."]}}